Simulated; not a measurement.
{"formula": "HC(NH2)2SnI3", "space_group": "Amm2", "property": "Pockels effect", "method": {"name": "r²SCAN perturbation theory for χ⁽²⁾, the Raman tensors, the Born charges and the vibrations at Γ, in a clamped cell at 0 K and at low optical frequency", "program": "The DFT code, with our own scripts for combining those by Veithen, Gonze and Ghosez's formula", "known_error": "In our tests of χ⁽²⁾, from which the electrons' part follows, on CdTe, ZnGeP₂, GaAs and ZnO, whose gaps in r²SCAN are under 1.5 eV, the largest entries were 1.2, 1.2, 1.35 and 3.2 times those measured with infrared light (ZnO's by Zu et al., arXiv:2304.14532), and a smaller entry was far rougher."}, "notes": ["The electrons' response keeps r²SCAN's own gap, which is about 0.8 eV on its k-mesh, though a mesh can miss the band edges. The electrons' part of r doesn't rest on the vibrations, and is given for its own best directions.", "The groups that contain hydrogen are held in one orientation here. In a real crystal such groups often turn or are disordered, which can average their share of the effect away.", "If spin–orbit coupling, which this response leaves out, makes the real gap narrower than r²SCAN's is without it, the electrons' response is probably larger, and if it closes or inverts the gap these values don't hold.", "Where a cation has a lone pair, as Pb, Bi and Sn can, r²SCAN can greatly overstate the polar distortion, as it did in PbTiO₃ and Sn₂P₂S₆.", "The remaining notes are on the crystal's structure and ground state.", "With spin–orbit coupling a gap in r²SCAN is usually too narrow, so it needn't be nearer the real one than the gap without."], "structure": {"cell": {"a": 6.483, "b": 8.69, "c": 9.141}, "sites": [["Sn", "2a", 0, 0, 0], ["C", "2b", 0.5, 0, 0.475], ["N", "4c", 0.3226, 0, 0.5421], ["H", "2b", 0.5, 0, 0.3562], ["H", "4c", 0.1925, 0, 0.4817], ["H", "4c", 0.3104, 0, 0.6525], ["I", "2b", 0.5, 0, -0.015], ["I", "4d", 0, 0.2431, 0.2781]], "relaxed_in": "r²SCAN", "starting_structure": "a calculated one from the Materials Project"}, "values": {"largest_r_pm_per_V": null, "largest_n3r_pm_per_V": null, "largest_n3r_over_the_permittivity_along_the_field_pm_per_V": null, "largest_electrons_part_pm_per_V": 7.73, "refractive_indices_for_light_polarised": {"along a": 2.602, "along b": 2.482, "along c": 2.529}}, "ground_state": {"method": "r²SCAN", "program": "dft", "energy_above_hull_meV_per_atom": 58, "magnetic_order": "none"}, "notes_on_the_results": {"notes": ["No r is given. A vibration at Γ is imaginary, at 147i cm⁻¹, so in r²SCAN the crystal would distort, unless zero-point motion or heat holds it. The ions' response is given only at a minimum. That vibration's kinetic energy is 56% N and 44% H. Moving the atoms along the vibration at 147i cm⁻¹ would lower the space group to C2.", "The remaining notes are on the crystal's structure and ground state.", "At its size, the gap in r²SCAN is typically 20 to 40% too narrow, by our tests, and can be under half the real one."]}, "run_times": {"this_property": ["r²SCAN DFPT Raman tensors and χ⁽²⁾ with their ground state (12 atoms, 4×4×4 k-mesh, 9×9×9 k-mesh for the density and further k-points of its own for the field's response): 11 min on 16 vCPUs (AMD EPYC).", "r²SCAN DFPT Γ-point phonons, permittivity and Born charges with their ground state (12 atoms, 96 k-points, 10×10×10 k-mesh for the density and further k-points of its own for the field's response): 6.5 min on 16 vCPUs (Intel Xeon).", "Together these used 4.7 vCPU-hours."]}}